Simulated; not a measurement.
{"formula": "SnSiSe3", "space_group": "P2_1/c", "property": "Bader charges", "method": {"name": "r²SCAN+rVV10, with Bader's analysis of the density", "program": "our DFT code", "known_error": "In our tests on over 100 crystals, our DFT code's and VASP's mean charges of an element differed by 0.01 e in the median, and by about 0.3 e at most, in perchlorates, where our DFT code's match a calculation with all the electrons."}, "notes": ["Sites are numbered by element in the order of the structure's list, and are given only where an element's atoms differ by 0.05 e or more.", "A Bader charge is not an oxidation state: in a salt it's usually smaller, and in an alloy it also counts how the atoms share the space.", "Our own script averages the atoms' charges, and gives any maximum of the density on a bond between two like atoms of a non-metal or metalloid to those atoms.", "The values leave out spin–orbit coupling.", "The remaining notes are on the crystal's structure and ground state.", "The gap in r²SCAN+rVV10 is typically 20 to 30% too narrow, by our tests."], "values": {"mean_charges_e": {"Sn": 0.97, "Si": 2.2, "Se": -1.06}, "charges_of_unlike_sites_e": {"Se1": -1.05, "Se2": -0.99, "Se3": -1.12}, "mean_basin_volumes_Å3": {"Sn": 27.5, "Si": 8.5, "Se": 33.8}}, "structure": {"cell": {"a": 7.502, "b": 10.893, "c": 7.007, "beta": 105.83}, "sites": [["Sn", "4e", 0.1307, 0.0617, 0.2821], ["Si", "4e", 0.3125, 0.7151, 0.4887], ["Se", "4e", 0.0481, 0.6756, 0.9072], ["Se", "4e", 0.23, 0.5156, 0.4224], ["Se", "4e", 0.5102, 0.7237, 0.8065]], "relaxed_in": "r²SCAN+rVV10", "starting_structure": "a calculated one from the Alexandria database"}, "ground_state": {"method": "r²SCAN+rVV10", "program": "our DFT code", "energy_above_hull_meV_per_atom": 10, "magnetic_order": "none"}, "run_times": {"this_property": ["Our DFT code, r²SCAN+rVV10 single point with Bader charges (20 atoms, 90 k-points): 26 s on 16 vCPUs (AMD EPYC)."]}}